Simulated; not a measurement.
{"formula": "TaP2Se6", "space_group": "R3", "property": "Bader charges", "method": {"name": "r²SCAN+rVV10, with Bader's analysis of the density", "program": "our DFT code", "known_error": "In our tests on over 100 crystals, our DFT code's and VASP's mean charges of an element differed by 0.01 e in the median, and by about 0.3 e at most, in perchlorates, where our DFT code's match a calculation with all the electrons."}, "notes": ["A Bader charge is not an oxidation state: in a salt it's usually smaller, and in an alloy it also counts how the atoms share the space.", "Our own script averages the atoms' charges, and gives any maximum of the density on a bond between two like atoms of a non-metal or metalloid to those atoms.", "Electrons between the atoms, as in an electride, count as an atom's unless the density has a maximum there.", "The values leave out spin–orbit coupling."], "caution": "The crystal's structure or ground state is in some doubt; see the notes after the results.", "values": {"mean_charges_e": {"Ta": 1.83, "P": 0.37, "Se": -0.43}, "mean_basin_volumes_Å3": {"Ta": 14.2, "P": 15.3, "Se": 29.8}}, "structure": {"cell": {"a": 6.312, "c": 19.454}, "sites": [["Ta", "3a", 0, 0, 0], ["P", "3a", 0, 0, 0.2726], ["P", "3a", 0, 0, 0.3858], ["Se", "9b", 0.0142, 0.3352, 0.7443], ["Se", "9b", 0.0173, 0.6563, 0.5763]], "relaxed_in": "r²SCAN+rVV10", "starting_structure": "a calculated one from the Alexandria database"}, "ground_state": {"method": "r²SCAN+rVV10", "program": "our DFT code", "energy_above_hull_meV_per_atom": 54, "magnetic_order": "none"}, "notes_on_the_results": {"notes": ["The remaining notes are on the crystal's structure and ground state.", "Started from a learned potential's guess instead, DFT relaxes the crystal into another form, with space group P1 and 25.32 Å³ per atom, which is 6 meV per atom lower, and which the energy above the hull doesn't count."]}, "run_times": {"this_property": ["Our DFT code, r²SCAN+rVV10 single point with Bader charges (9 atoms, 448 k-points): 25 s on 16 vCPUs (AMD EPYC)."]}}